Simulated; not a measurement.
{"material": "amorphous Si₅₉Li₃₀B₁₁ oxide", "nominal_atomic_percent": {"B": 4.41, "Li": 12.02, "O": 59.92, "Si": 23.65}, "how_its_cells_were_made": "The learned potential PET-MAD-S 1.6 cooled 6 melts of about 98 atoms (starting temperature 4000 to 4400 K) at 110 to 120 K/ps, with its pressure corrected to DFT's, to 45% of their starting temperature, and then to 300 K in a few ps. VASP, in r²SCAN+rVV10 without spin, then relaxed each glass's atoms and volume at 0 K. Springs kept the hot anions from pairing. So fast a quench leaves more disorder than a real glass has, and the composition may really crystallise or unmix.", "cell": "Number 1 of 6. One cell's values scatter about the glass's.", "atoms_in_the_cell": {"B": 4, "Li": 12, "O": 60, "Si": 24}, "structure": {"method": "A learned potential's quench, last relaxed in r²SCAN+rVV10 by our DFT code.", "cubic_cell_side_angstrom": 10.657, "positions_angstrom": {"B": [[7.71, 3.95, 5.17], [0.02, 9.57, 7.4], [10.44, 4.72, 2.89], [1.66, 2.75, 6.12]], "Li": [[1.3, 8.52, 4.83], [9.77, 8.74, 10.09], [2.72, 0.54, 3.89], [4.24, 9.31, 4.43], [7.16, 8.3, 0.9], [9.64, 2.29, 5.28], [0.5, 0.76, 9.5], [10.14, 7.48, 2.61], [8.8, 2.93, 2.69], [10.42, 2.83, 7.97], [9.58, 2.89, 10.29], [4.68, 10.21, 1.43]], "O": [[0.92, 0.81, 2.76], [4.15, 6.27, 1.22], [6.37, 7.83, 5.48], [6.28, 6.07, 7.46], [8.01, 4.98, 9.04], [8.12, 7.18, 3.5], [5.85, 1.86, 10.08], [2.57, 1.69, 6.18], [4.02, 4.91, 4.05], [9.66, 6.99, 8.59], [10.11, 5.13, 10.43], [5.0, 10.05, 9.79], [2.63, 2.65, 3.39], [9.39, 0.67, 4.03], [4.45, 0.13, 3.26], [8.66, 0.9, 6.4], [3.88, 7.55, 3.51], [0.93, 10.57, 7.34], [5.58, 4.54, 10.42], [2.15, 2.16, 0.91], [2.16, 4.02, 5.8], [9.26, 1.62, 8.88], [8.14, 2.93, 4.47], [10.59, 4.83, 4.32], [5.1, 8.37, 7.75], [9.19, 10.24, 1.79], [0.21, 3.37, 2.43], [4.14, 6.7, 6.0], [8.73, 2.09, 1.04], [2.58, 9.87, 5.3], [1.12, 7.15, 0.06], [7.03, 0.19, 8.26], [0.93, 2.66, 9.35], [0.37, 2.61, 6.29], [7.86, 4.05, 6.56], [9.49, 9.75, 8.08], [1.91, 6.41, 4.78], [3.51, 10.48, 7.73], [8.81, 6.91, 6.06], [5.22, 2.5, 4.03], [0.5, 5.77, 2.15], [1.99, 4.65, 0.17], [6.77, 0.95, 2.32], [8.99, 4.85, 2.56], [6.63, 0.39, 4.8], [5.87, 3.57, 8.11], [0.27, 8.36, 6.78], [3.59, 3.04, 9.49], [7.14, 5.08, 4.55], [6.52, 5.54, 2.03], [2.92, 8.65, 1.28], [0.86, 9.69, 10.36], [8.47, 9.25, 5.12], [7.36, 10.47, 0.12], [2.99, 8.41, 9.34], [4.5, 3.72, 1.86], [0.18, 9.0, 3.42], [8.45, 7.22, 0.13], [5.52, 8.54, 1.67], [0.36, 5.71, 6.77]], "Si": [[7.01, 4.67, 7.78], [5.48, 7.22, 6.7], [1.94, 8.56, 10.61], [1.41, 2.31, 2.33], [7.92, 7.76, 5.03], [4.07, 3.43, 3.39], [4.12, 9.3, 8.63], [2.14, 3.13, 10.23], [5.2, 5.04, 1.24], [6.3, 0.36, 9.68], [8.2, 0.18, 5.04], [5.18, 3.24, 9.54], [8.05, 0.71, 1.33], [2.4, 0.13, 6.59], [8.94, 6.1, 9.79], [8.61, 0.53, 7.98], [3.52, 6.34, 4.56], [4.18, 7.75, 1.88], [5.74, 1.01, 3.58], [7.7, 5.61, 3.13], [1.06, 5.15, 5.41], [0.8, 5.65, 0.55], [10.08, 6.97, 7.06], [10.31, 10.42, 2.98]]}}, "density": {"method": "The volume that VASP's r²SCAN+rVV10 gave after the learned potential's quench.", "known_error": "It was 4% from the measured density (root mean square) in 45 oxide glasses and dense films.", "g_per_cm3": 2.42}, "thermal_conductivity": {"method": "Calculated by the harmonic theory of Allen and Feldman, in r²SCAN+rVV10 without spin, by our plane-wave PAW DFT code. That relaxed the cell's atoms again at its volume, to 0.003 eV/Å, and found its force constants by perturbation theory, at 500 eV and Γ. They were interpolated to 4×4×4 wavevectors, with the long-ranged forces of the Born charges. A mode's diffusivity sums its couplings to the others by the heat flux, and we gave that sum's delta function a Gaussian's standard deviation of 1.5 meV, which is four spacings of the lower half of the modes. The modes have Bose–Einstein statistics, and the structure is frozen at every temperature. Anharmonicity, the long free paths of sound waves, any electrons' heat and a film's interfaces are left out.", "known_error": "It usually reads low, and it failed its check on films. For about 55 bulk oxide glasses at room temperature, it gave a median 0.8 of the measured value, and 0.65 to 1.1 for eight in ten. About a quarter of those were measured as diffusivities, which we multiplied by our own heat capacities. For 19 oxide and nitride films the median was 0.8 too, but that range was 0.5 to 1.6, and it predicted the changes between one laboratory's films no better than assuming none. In–Zn and In–Ga–Zn oxides read 0.45 to 0.75, and no oxide of Hf or Zr could be checked. Other temperatures are nearly unchecked, and the cold values can be much lower still, as Si₃N₄'s was at 100 K.", "at_300_k_w_per_m_k": 1.06, "along_x_y_and_z_at_300_k_w_per_m_k": [1.12, 1.01, 1.04], "by_temperature_w_per_m_k": {"100 K": 0.5, "150 K": 0.716, "200 K": 0.867, "250 K": 0.975, "300 K": 1.06, "400 K": 1.16, "500 K": 1.23, "600 K": 1.27}}, "dielectric_response": {"method": "Perturbation theory in r²SCAN+rVV10 by our DFT code, on a shifted 2×2×2 mesh, with the ions' part from the harmonic modes at Γ. One soft mode can dominate that part in a cell.", "known_error": "These weren't themselves checked against measurements. In 356 oxide cells both constants were a median 2% above those of a method in VASP, whose static constant erred by about 25% against measured oxides. That one was 1.6 to 1.8 times too high for five of nine films with much La or Zr, and only 0.4 to 0.6 of the four highest measured constants, those of Nb₂O₅, SrTa₂O₆, LaLuO₃ and a bismuth borate.", "electronic_dielectric_constant": 2.37, "static_dielectric_constant": 5.92, "mean_born_charges_e": {"B": 2.22, "Li": 1.06, "O": -1.65, "Si": 3.23}}, "run_times": ["r²SCAN+rVV10 relaxation, perturbation theory with a field and Allen–Feldman sums in our DFT code (100 atoms): 357 s on 16 vCPUs (AMD EPYC)."]}